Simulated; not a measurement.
{"formula": "Ba2Sr4Ca3", "space_group": "C2/m", "property": "relaxed structure and formation energy", "method": {"name": "r²SCAN", "program": "dft", "known_error": "On alloys and other crystals with few anions or none in our tests, it missed measured formation enthalpies by 0.05 eV per atom and volumes by 1.5% on average. Its competing phases and elements may have used any of our builds. Put on one zero, their energies agreed within 0.13 meV per atom in nine of ten, but about one magnetic run in fifty ended in another state."}, "notes": ["A learned potential took the relaxation's first steps, and DFT finished it. No distortion of lower symmetry was looked for, except any that an order of spins or orbitals brings, so the crystal may be unstable against one.", "The states at the Fermi level are averaged over about 0.1 eV.", "A label such as Sr1 counts that element's sites, in the structure's order."], "caution": "Some of these results are doubtful; see the notes after them.", "structure": {"cell": {"a": 20.514, "b": 4.627, "c": 11.09, "beta": 112.06}, "sites": [["Ba", "4i", 0.3404, 0, 0.0148], ["Sr", "4i", 0.2302, 0, 0.3338], ["Sr", "4i", 0.444, 0, 0.6716], ["Ca", "2a", 0, 0, 0], ["Ca", "4i", 0.1033, 0, 0.6505]], "relaxed_in": "r²SCAN", "before_relaxation": {"source": "a calculated one from the Alexandria database", "space_group": "C2/m", "cell": {"a": 19.987, "b": 4.668, "c": 10.51, "beta": 108.67}, "sites": [["Ba", "4i", 0.3397, 0, 0.0136], ["Sr", "4i", 0.2252, 0, 0.3335], ["Sr", "4i", 0.448, 0, 0.6709], ["Ca", "2a", 0, 0, 0], ["Ca", "4i", 0.1085, 0, 0.6536]]}}, "values": {"formation_energy_eV_per_atom": null, "cohesive_energy_eV_per_atom": 1.94, "band_gap_eV": 0.0, "states_at_fermi_level_per_eV_per_atom": 0.41, "unenhanced_sommerfeld_coefficient_mJ_per_K2_per_mol_of_atoms": 0.96, "density_g_per_cm3": 2.54, "volume_Å3_per_atom": 54.2, "magnetic_order": "ferrimagnetic", "kind_of_order_is_decided_in_this_method": true, "net_moment_μB_per_formula_unit": 0.12, "dimensions_of_bonding": 3, "is_polar": false, "nearest_neighbours_Å": {"Ba–Ca": 4.06, "Sr–Ca": 4.06}, "neighbours": {"Ba": "4 Ca (2 at 4.06 and 2 at 4.15 Å), 5 Sr at 4.27 to 5.01 Å and 4 Ba (2 at 4.28 and 2 at 4.63 Å)", "Sr1": "2 Ca at 4.07 Å, 7 Sr at 4.16 to 4.63 Å and 3 Ba (2 at 4.27 and 1 at 4.86 Å) [1 more Ca at 4.78 Å]", "Sr2": "6 Ca (2 at 4.06, 2 at 4.08 and 2 at 4.10 Å), 5 Sr (2 at 4.24, 1 at 4.57 and 2 at 4.63 Å) and 1 Ba at 4.48 Å", "Ca1": "4 Ba at 4.06 Å and 4 Sr at 4.10 Å", "Ca2": "6 Sr (2 at 4.06, 2 at 4.07 and 2 at 4.08 Å), 2 Ba at 4.15 Å and 1 Ca at 4.30 Å"}, "energy_above_hull_meV_per_atom": null}, "notes_on_the_results": {"notes": ["The energy above the hull has no value, since the competing phases weren't searched for spins that no one atom holds, which could lower them too. Nor were the elements, so the formation energy, which such spins could change by much of its size, has no value either.", "The spin density's absolute value adds up to 4.74 μB per formula unit, and the moments within atomic spheres, without their signs, to 0.18. Before it's relaxed, this state lies 31 meV per atom below the one without spin. Another pattern of the spins is too close in energy to rank, so the pattern is in doubt, and with it the bands near the Fermi level. DFT often gives a metal weak moments that the real one lacks, so this one's may not be real.", "In its magnetic order, a distortion shifts atoms by up to 0.06 Å, which is averaged out in the structure that is given."]}, "run_times": {"relaxation_and_ground_state": ["The learned potential PET-MAD, first guess at the structure, which DFT may not use (9 atoms): 13 s on 4 vCPUs (Intel Xeon).", "r²SCAN single point, 2 runs (9 atoms): 15 s (80 k-points, light settings) and 52 s (24 k-points, spin-polarised) on 4 vCPUs (AMD EPYC).", "r²SCAN single point (9 atoms, 80 k-points, spin-polarised, light settings): 17 s on 16 vCPUs (AMD EPYC).", "r²SCAN relaxation, 2 runs (9 atoms): 14 s (192 k-points, 2 steps) and 31 s (96 k-points, 8 steps) on 16 vCPUs (AMD EPYC).", "r²SCAN single point, 17 runs: from 24 s (9 atoms, 48 k-points, light settings) to 25 min (9 atoms, 192 k-points, spin-polarised) on 4 vCPUs (Intel Xeon), summing to 88 min.", "r²SCAN single point (18 atoms, 96 k-points, spin-polarised): 34 min on 16 vCPUs (Intel Xeon).", "r²SCAN relaxation, 2 runs (9 atoms, 96 k-points, spin-polarised): 24 min (7 steps) and 31 min (9 steps) on 4 vCPUs (Intel Xeon).", "r²SCAN relaxation (9 atoms, 192 k-points, spin-polarised, 5 steps): 9.5 min on 16 vCPUs (Intel Xeon).", "r²SCAN single point with band energies, 2 runs (9 atoms, 192 k-points, bands at 156 k-points, spin-polarised): 13 to 17 min each on 4 vCPUs (Intel Xeon).", "Together these used 23 vCPU-hours."]}}